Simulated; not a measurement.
{"formula": "ZrPt", "space_group": "Pm-3m", "property": "optical response and colour of a metal", "method": {"name": "r²SCAN", "program": "dft", "known_error": "In our tests on 21 metals, its reflectance near 633 nm missed the measured one by 4 percentage points in the median, but by 19 to 28 in copper, TiN and AuAl₂, and in an earlier test by 38 in VN."}, "notes": ["The spectrum is that of independent particles, without local fields or spin–orbit coupling. The free electrons' damping isn't calculated, but taken as 0.1 eV. The transitions between bands are smeared by 0.1 eV, and their lifetimes, which would smooth peaks and dips, are left out.", "A reflectance is a flat surface's at normal incidence, and the colour is that of its mirror reflection in daylight. They and ε are means over polarisations. The film is free-standing and has that mean ε, and the sunlight is AM1.5G. The sphere is far smaller than the wavelength, and a value for a range is a mean over photon energy. The dip is the lowest clear local minimum from 390 to 750 nm, and its place is only rough.", "The lowest plasmon is taken as the first energy at which ε₁ rises through zero with an ε₂ under 2, or under 5 if that zero is sharp. The strongest peak of energy loss can lie far higher.", "The remaining notes are on the crystal's structure and ground state.", "A real form can lie above another if it is made at high pressure or temperature. DFT can also misrank two forms, as r²SCAN puts rutile above anatase, and hcp Co above bcc."], "structure": {"cell": {"a": 3.342}, "sites": [["Zr", "1a", 0, 0, 0], ["Pt", "1b", 0.5, 0.5, 0.5]], "relaxed_in": "r²SCAN", "starting_structure": "a calculated one from the Materials Project"}, "values": {"unscreened_plasma_energy_of_free_electrons_eV": 6.92, "lowest_plasmon_eV": 2.68, "interband_onset_eV": null, "width_of_clear_window_above_plasmon_eV": 0.0, "reflectance_percent": {"450 nm": 19, "550 nm": 62, "633 nm": 72, "650 nm": 73}, "permittivity_at_633_nm": {"ε1": -12, "ε2": 9.5}, "dip_in_reflectance": {"wavelength_nm": 430, "reflectance_percent": 16}, "interband_ε2": {"0.5 eV": 45, "0.75 eV": 38, "1 eV": 29, "1.25 eV": 20, "1.5 eV": 14, "2 eV": 8.0, "3 eV": 3.1, "5 eV": 14}, "plasmonic_quality_−ε1/ε2_at_633_nm": 1.2, "colour_CIELAB": {"L*": 83, "a*": -5, "b*": 45, "C*": 45}, "sunlight_absorbed_by_an_opaque_piece_percent": 33, "daylight_through_a_10_nm_film_percent": 50, "absorption_of_a_small_sphere_in_water_um2_per_um3": {"400 to 700 nm": 30, "700 to 1350 nm": 3.9}, "mean_interband_ε2_from_800_to_2500_nm": 29}, "ground_state": {"method": "r²SCAN", "program": "dft", "energy_above_hull_meV_per_atom": 231, "magnetic_order": "none"}, "notes_on_the_results": {"notes": ["With the transitions between bands, the lowest plasmon lies at 2.68 eV, where the mean ε₁ rises through zero and ε₂, with the free electrons' part, is 3.3. With such a loss a zero counts only if its width is under a fifth of its energy, and this one's width is 0.46 eV.", "Up to 8 eV, the mean ε₂ of the transitions between bands has a local peak of 20 at 4.5 eV. It is already over 1 at 0.3 eV, the lowest energy that is looked at, so no onset is given. It is over 1 at the plasmon, so no clear window, in which it would stay under 1, opens there.", "Between 0.5 and 5 eV, a small sphere of it in water absorbs with its most prominent peak at 2.51 eV, where its cross-section for each volume is 66 μm² per μm³ and ε is −2.6 + 3.9i. The sphere's plasmon needs ε₁ near −3.5 and a small ε₂.", "The remaining notes are on the crystal's structure and ground state.", "The crystal lies 231 meV per atom above another structure of this formula, one from the Materials Project in space group Cmcm."]}, "run_times": {"this_property": ["r²SCAN single point with independent-particle optics (2 atoms, 1,458 k-points, 22 empty bands): 17 s on 4 vCPUs (AMD EPYC)."]}}